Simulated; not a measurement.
{"formula": "K2ReOCl5", "space_group": "Pnma", "property": "electric field gradients and quadrupole couplings", "method": {"name": "r²SCAN+rVV10", "program": "dft", "known_error": "In our tests on 74 crystals, 83 quadrupole couplings of various elements lay typically 10% from the measured ones, and within 25% four times in five, though small ones can be far off."}, "notes": ["The gradients are for atoms at rest. Vzz is the tensor's principal value of largest size. A coupling is the size of eQVzz/h, for the isotope's tabulated quadrupole moment Q (Stone, IAEA, INDC(NDS)-0833, 2021). A site's number counts its element's sites in the structure's order. The gradients are calculated with harder PAW data than usual, which can change the gradients at elements other than Re by about a tenth.", "Spin–orbit coupling is left out, which can move the gradients at and beside Re. In our tests it moved some heavy elements' by next to nothing, and Bi's in Bi₂Se₃ by over half."], "caution": "The crystal's structure or ground state is in some doubt; see the notes after the results.", "values": {"sites": {"K": {"Vzz_1e21_V_per_m2": 0.63, "asymmetry": 0.65, "isotope": "39K", "quadrupole_coupling_size_MHz": 0.922, "highest_NQR_line_MHz": 0.492}, "Re": {"Vzz_1e21_V_per_m2": 31.2, "asymmetry": 0.01, "Vzz_axis": "towards a neighbouring O", "isotope": "187Re", "quadrupole_coupling_size_MHz": 1464, "highest_NQR_line_MHz": 439}, "O": {"Vzz_1e21_V_per_m2": -6.96, "asymmetry": 0.02, "isotope": "17O", "quadrupole_coupling_size_MHz": 4.31, "highest_NQR_line_MHz": 1.29}, "Cl1": {"Vzz_1e21_V_per_m2": 7.45, "asymmetry": 0.28, "isotope": "35Cl", "quadrupole_coupling_size_MHz": 14.7, "highest_NQR_line_MHz": 7.45}, "Cl2": {"Vzz_1e21_V_per_m2": 16.5, "asymmetry": 0.21, "isotope": "35Cl", "quadrupole_coupling_size_MHz": 32.6, "highest_NQR_line_MHz": 16.4}, "Cl3": {"Vzz_1e21_V_per_m2": 15.9, "asymmetry": 0.27, "isotope": "35Cl", "quadrupole_coupling_size_MHz": 31.4, "highest_NQR_line_MHz": 15.9}, "Cl4": {"Vzz_1e21_V_per_m2": 15.7, "asymmetry": 0.26, "isotope": "35Cl", "quadrupole_coupling_size_MHz": 31.1, "highest_NQR_line_MHz": 15.7}}}, "structure": {"cell": {"a": 12.973, "b": 9.917, "c": 6.657}, "sites": [["K", "8d", 0.1397, 0.0012, 0.1753], ["Re", "4c", 0.4042, 0.25, 0.1675], ["O", "4c", 0.0041, 0.25, 0.489], ["Cl", "4c", 0.2506, 0.25, 0.4004], ["Cl", "4c", 0.2739, 0.25, 0.9175], ["Cl", "4c", 0.4992, 0.25, 0.4743], ["Cl", "8d", 0.1087, 0.5107, 0.6871]], "relaxed_in": "r²SCAN+rVV10", "starting_structure": "a calculated one from the Materials Project"}, "ground_state": {"method": "r²SCAN+rVV10", "program": "dft", "energy_above_hull_meV_per_atom": 28, "magnetic_order": "none"}, "notes_on_the_results": {"notes": ["Among the atoms of Re, Vzz lies along 2 different directions.", "By Löwdin's projections, Re's d orbitals hold 5.21 electrons, and dxy + dx²−y² − (dxz + dyz)/2 − dz² is +1.14, with z along the axis of Vzz. These counts move charge from anions to cations, so they compare only between sites with like neighbours, and to about 0.03 electron. A positive imbalance makes Vzz more positive, but uneven p orbitals, which aren't counted, often outweigh it.", "The remaining notes are on the crystal's structure and ground state.", "At its size, the gap in r²SCAN+rVV10 is typically 20 to 40% too narrow, by our tests, and can be under half the real one."]}, "run_times": {"this_property": ["r²SCAN+rVV10 single point with electric field gradients (36 atoms, 48 k-points, 800 eV cutoff): 66 s on 16 vCPUs (AMD EPYC).", "r²SCAN+rVV10 single point (36 atoms, 48 k-points): 26 s on 16 vCPUs (AMD EPYC).", "Together these used 25 vCPU-minutes."]}}